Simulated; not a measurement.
{"formula": "Sr2AgIrO6", "space_group": "P-1", "property": "band gap and magnetic moments under pressure", "method": {"name": "r²SCAN, from cells of slightly less and more volume with the shape and atoms relaxed, at 0 K", "program": "dft", "known_error": "In our tests of r²SCAN on nine mostly stiff crystals without moments, the gap's dE/d ln V was on average 1.0 eV from the measured one and its dE/dP 7 meV per GPa, though a soft crystal's error per GPa can be many times that, and those tests say nothing of a magnet's slopes."}, "notes": ["The slopes leave out spin–orbit coupling, which can change them.", "The remaining notes are on the crystal's structure and ground state.", "The magnetic orders were compared without spin–orbit coupling, which is strong on Ir, and can change which is lowest.", "r²SCAN can choose the wrong magnetic order, or give one to a crystal that really has none."], "caution": "Some of these results are doubtful; see the notes after them.", "values": {"gap_slope_with_pressure_meV_per_GPa": -5.6, "gap_slope_with_log_volume_eV": 0.52, "least_direct_gap_slope_with_log_volume_eV": -0.13, "log_moment_slope_with_log_volume": 0.33, "hydrostatic_bulk_modulus_GPa": 92.4}, "structure": {"cell": {"a": 5.815, "b": 6.119, "c": 7.799, "alpha": 86.46, "beta": 87.59, "gamma": 82.81}, "sites": [["Ag", "2i", 0.2419, 0.2532, 0.2514], ["Sr", "2i", 0.2573, 0.7398, 0.4898], ["Sr", "2i", 0.2634, 0.7755, 0.0044], ["Ir", "2i", 0.2397, 0.2516, 0.7514], ["O", "2i", 0.0615, 0.5789, 0.2557], ["O", "2i", 0.0896, 0.0024, 0.6998], ["O", "2i", 0.1742, 0.187, 0.9926], ["O", "2i", 0.3077, 0.3206, 0.5107], ["O", "2i", 0.3982, 0.4931, 0.7992], ["O", "2i", 0.4655, 0.94, 0.2383]], "relaxed_in": "r²SCAN", "starting_structure": "a calculated one from the Alexandria database"}, "ground_state": {"method": "r²SCAN", "program": "dft", "energy_above_hull_meV_per_atom": 28, "band_gap_eV": 0.38, "band_gap_with_spin_orbit_eV": 0.33, "magnetic_order": "antiferromagnetic", "kind_of_order_is_decided_in_this_method": false}, "notes_on_the_results": {"notes": ["With 1% less and more volume (steps of 0.01 in ln V), and the shape and atoms relaxed, in the same magnetic order, the pressure changes by +0.95 and −0.89 GPa, which is a bulk modulus of 92.4 GPa. Each 1% of volume changes a by 0.36%, b by 0.60% and c by 0.15%, and the angles too.", "The r²SCAN gap changes by −5 meV when squeezed and by +5 meV when stretched, so dE/d ln V is 0.52 eV and dE/dP is −5.6 meV per GPa.", "The least direct gap changes by +1 meV when squeezed and by −1 meV when stretched, so its dE/d ln V is −0.13 eV and its dE/dP is 1.4 meV per GPa.", "The integral of the spin density's size, which is 0.30 μB per atom, changes by −0.33% when squeezed and by +0.34% when stretched, so d ln m/d ln V is 0.33.", "A slope of under 1 eV in the volume is within the method's error, so even its sign is unsure.", "The remaining notes are on the crystal's structure and ground state.", "The crystal's relaxation began in space group R3 with 10 atoms in the primitive cell, and didn't keep that symmetry.", "The magnetic order is undecided, since the states that were compared may fill their orbitals differently.", "Against the structure on which the magnetic orders were first compared, the lowest one's relaxation strains the crystal by up to 9.5% and shifts atoms by up to 0.47 Å.", "Without a U, the gap in r²SCAN of a compound with moments on an open d shell can be several times too narrow."]}, "run_times": {"this_property": ["r²SCAN relaxation in a fixed cell, 9 runs (40 atoms, 84 k-points, spin-polarised): from 73 s (1 step) to 5.5 min (6 steps) on 16 vCPUs (Intel Xeon), summing to 35 min.", "r²SCAN single point with band energies, 3 runs (40 atoms, 84 k-points, spin-polarised): from 2.1 min (bands at 52 k-points) to 3.3 min (bands at 46 k-points) on 16 vCPUs (Intel Xeon), summing to 7.5 min.", "Together these used 11 vCPU-hours."]}}